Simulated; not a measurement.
{"formula": "Ta5VC6", "space_group": "C2/m", "property": "pair of antisites", "of": {"defect": "Ta and V on each other's sites", "charge": 0}, "method": {"name": "r²SCAN supercell, relaxed in a fixed cell", "program": "dft", "known_error": "It wasn't checked against measurement; in our tests larger cells changed it by up to 0.52 eV, and may change it by more where the two atoms aren't neighbours or leave their sites."}, "notes": ["Two nearby atoms of unlike elements, from among Ta and V, were exchanged in an antiferromagnetic supercell of 72 atoms that repeats every 9.4 Å, and all atoms were relaxed in the fixed cell.", "An element's sites are numbered in the order in which the structure lists them.", "The values leave out spin–orbit coupling.", "The remaining notes are on the crystal's structure and ground state.", "r²SCAN can give a metal moments that are too large, or that the real one lacks, and can choose the wrong order."], "caution": "Some of these results are doubtful; see the notes after them.", "values": {"energy_to_exchange_two_nearby_atoms_eV": -0.02}, "structure": {"cell": {"a": 5.424, "b": 9.405, "c": 5.418, "beta": 109.38}, "sites": [["Ta", "2a", 0, 0, 0], ["Ta", "4g", 0, 0.337, 0], ["Ta", "4h", 0, 0.1658, 0.5], ["V", "2d", 0, 0.5, 0.5], ["C", "4i", 0.2518, 0, 0.7478], ["C", "8j", 0.2488, 0.3339, 0.7489]], "relaxed_in": "r²SCAN", "starting_structure": "a calculated one from the Alexandria database"}, "ground_state": {"method": "r²SCAN", "program": "dft", "energy_above_hull_meV_per_atom": 19, "magnetic_order": "antiferromagnetic"}, "notes_on_the_results": {"notes": ["Those differ slightly, which adds to the error of any difference between the runs, and can by itself fail a check.", "The cheapest pair is Ta1–V (3.13 Å), whose exchange takes −0.02 eV. Since that is below zero, the crystal is lower with some atoms exchanged than in this order.", "The mean distance to the atoms that were nearest to each site goes from 2.22 to 2.21 Å with V on Ta1's site (6 C) and from 2.20 to 2.22 Å with Ta on V's site (6 C).", "The exchanged atoms' moments: V −1.1 μB, against −1.1 on its own site. Each is counted in a sphere whose size follows the atom's shortest bond, so part of a change can come from that. It has a net moment of 0.07 μB.", "A learned potential (PET-OMat) gave DFT its first guesses, and found no other low minimum by pushing the atoms around this pair, leaving aside any in which it goes back. Also relaxed: Ta2–V (3.11 Å), 0.03 eV higher; Ta3–V (3.13 Å), 0.05 eV higher; Ta3–V (3.14 Å), 0.09 eV higher."]}, "run_times": {"this_property": ["The learned potential PET-OMat, relaxations of a supercell with an antisite pair (72 atoms, 4 defect positions): 45 s on 16 vCPUs (Intel Xeon).", "r²SCAN relaxation in a fixed cell, 4 runs (72 atoms, 3×3×3 k-mesh, spin-polarised): from 3.5 min (5 steps) to 6.0 min (7 steps) on 16 vCPUs (Intel Xeon), summing to 18 min.", "r²SCAN single point, 18 runs (spin-polarised): from 20 s (24 atoms, 81 k-points) to 12 min (72 atoms, 180 k-points) on 16 vCPUs, summing to 73 min.", "r²SCAN relaxation in a fixed cell, with its SCF unconverged (72 atoms, 3×3×3 k-mesh, spin-polarised): 13 min on 16 vCPUs (AMD EPYC).", "r²SCAN relaxation in a fixed cell (72 atoms, 3×3×3 k-mesh, spin-polarised, 8 steps): 84 min on 32 vCPUs (Intel Xeon).", "Together these used 73 vCPU-hours.", "Its runs, timed or not, include those on the perfect crystal."]}}